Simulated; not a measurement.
{"formula": "MnNi6Zn5", "space_group": "Cmmm", "property": "electric field gradients and quadrupole couplings", "method": {"name": "r²SCAN", "program": "our DFT code", "known_error": "In our tests on 74 crystals, none a known magnet or with a U, 83 quadrupole couplings lay typically 10% from the measured ones, but small ones can be far off, and in four salts with nearly degenerate d orbitals Fe's Mössbauer splittings were mostly 1.6 to 3 times too large."}, "notes": ["The gradients are for atoms at rest. Vzz is the tensor's principal value of largest size. A coupling is the size of eQVzz/h, for the isotope's tabulated quadrupole moment Q (Stone, IAEA, INDC(NDS)-0833, 2021). A site's number counts its element's sites in the structure's order.", "The gradients are those of the magnetic state, whose order, uneven filling of the orbitals or slight distortion can give a site a gradient or an asymmetry that the structure's symmetry forbids. Where it makes a site's atoms differ, the largest is given. An NQR line leaves out the hyperfine field of that order, which would split it.", "The remaining notes are on the crystal's structure and ground state.", "r²SCAN can give a metal moments that are too large, or that the real one lacks, and can choose the wrong order."], "caution": "Some of these results are doubtful; see the notes after them.", "structure": {"cell": {"a": 3.82, "b": 11.463, "c": 6.391}, "sites": [["Mn", "2a", 0, 0, 0], ["Ni", "4l", 0, 0.5, 0.2515], ["Ni", "8n", 0, 0.1674, 0.2515], ["Zn", "2d", 0, 0, 0.5], ["Zn", "4i", 0, 0.3338, 0], ["Zn", "4j", 0, 0.3341, 0.5]], "relaxed_in": "r²SCAN", "starting_structure": "a calculated one from the Alexandria database"}, "values": {"sites": {"Mn": {"Vzz_1e21_V_per_m2": -1.14, "asymmetry": 0.03, "Vzz_axis": "along c", "isotope": "55Mn", "quadrupole_coupling_size_MHz": 9.09, "highest_NQR_line_MHz": 2.73}, "Ni1": {"Vzz_1e21_V_per_m2": 1.24, "asymmetry": 0.0, "isotope": "61Ni", "quadrupole_coupling_size_MHz": 4.85, "highest_NQR_line_MHz": 2.43}, "Ni2": {"Vzz_1e21_V_per_m2": 1.54, "asymmetry": 0.27, "isotope": "61Ni", "quadrupole_coupling_size_MHz": 6.04, "highest_NQR_line_MHz": 3.06}, "Zn1": {"Vzz_1e21_V_per_m2": -1.82, "asymmetry": 0.06, "isotope": "67Zn", "quadrupole_coupling_size_MHz": 5.38, "highest_NQR_line_MHz": 1.61}, "Zn2": {"Vzz_1e21_V_per_m2": -0.67, "asymmetry": 0.06, "isotope": "67Zn", "quadrupole_coupling_size_MHz": 1.98, "highest_NQR_line_MHz": 0.594}, "Zn3": {"Vzz_1e21_V_per_m2": -0.87, "asymmetry": 0.12, "isotope": "67Zn", "quadrupole_coupling_size_MHz": 2.56, "highest_NQR_line_MHz": 0.765}}}, "ground_state": {"method": "r²SCAN", "program": "our DFT code", "energy_above_hull_meV_per_atom": 14, "magnetic_order": "antiferromagnetic"}, "notes_on_the_results": {"notes": ["By Löwdin's projections, Mn's d orbitals hold 5.67 electrons, and dxy + dx²−y² − (dxz + dyz)/2 − dz² is −0.01, with z along the axis of Vzz. These counts move charge from anions to cations, so they compare only between sites with like neighbours, and to about 0.03 electron. A positive imbalance makes Vzz more positive, but uneven p orbitals, which aren't counted, often outweigh it.", "The gradient at Ni1 and Ni2 is less sure than the known error says. In our repeats of gradients over 0.3 × 10²¹ V/m² that passed our other checks, our DFT code's and VASP's sizes differed by over a quarter at 17 of 48 sites of Ni and 12 of 44 of Ir, against 4% of all others.", "At Ni1, Ni2, Zn1, Zn2 and Zn3, a coarser mesh of k-points may change the gradient by up to a quarter, or by 0.04 × 10²¹ V/m² where it is small."]}, "run_times": {"this_property": ["Our DFT code, r²SCAN single point with electric field gradients, 2 runs (24 atoms, spin-polarised): 85 s (324 k-points) and 2.1 min (768 k-points) on 16 vCPUs (Intel Xeon).", "Our DFT code, r²SCAN single point (24 atoms, 324 k-points, spin-polarised): 1.8 min on 16 vCPUs (Intel Xeon).", "Together these used 85 vCPU-minutes."]}}